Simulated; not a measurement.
{"formula": "Cs2Cu3VF12", "space_group": "C2/m", "property": "band gap", "method": {"name": "HSE06, without phonons or spin–orbit coupling", "program": "dft", "known_error": "In our tests on 44 magnetic insulators of 3d metals, HSE06 missed the measured gap, mostly an edge of absorption, by 0.7 eV on average, and was usually too wide."}, "notes": ["The least direct gap is taken within one spin.", "Excitations within a partly filled d shell can absorb light far below this gap.", "Coordinates of k are in the reciprocal axes of the conventional cell.", "The remaining notes are on the crystal's structure and ground state.", "r²SCAN+U can choose the wrong magnetic order, or give one to a crystal that really has none.", "With a U, an order of the d orbitals can distort a crystal far more than it really does."], "values": {"band_gap_eV": 3.29, "gap_type": "indirect", "valence_top_at": "Γ", "conduction_bottom_at": "zone-boundary point k = (1, 0, 0)", "least_direct_gap_eV": 3.36, "least_direct_gap_at": "Γ", "sizes_of_the_largest_moments_within_atomic_spheres_μB": {"Cu": 0.82, "V": 0.79}}, "structure": {"cell": {"a": 12.238, "b": 7.04, "c": 7.765, "beta": 122.02}, "sites": [["Cs", "4i", 0.3859, 0, 0.66], ["Cu", "2a", 0, 0, 0], ["Cu", "4e", 0.25, 0.25, 0], ["V", "2c", 0, 0, 0.5], ["F", "4i", 0.0751, 0, 0.3439], ["F", "4i", 0.3189, 0, 0.0635], ["F", "8j", 0.1135, 0.1894, 0.657], ["F", "8j", 0.1222, 0.1952, 0.0601]], "relaxed_in": "r²SCAN+U (U = 1 eV on V)", "starting_structure": "a calculated one from the Alexandria database"}, "ground_state": {"method": "r²SCAN+U", "program": "dft", "energy_above_hull_meV_per_atom": 0, "band_gap_eV": 1.16, "magnetic_order": "ferrimagnetic"}, "notes_on_the_results": {"notes": ["Both edges belong to the spin of the negative moments.", "The remaining notes are on the crystal's structure and ground state.", "The crystal's structure is within 0.1 Å of space group R-3m.", "The crystal's relaxation began in space group R-3m with 18 atoms in the primitive cell, and didn't keep that symmetry."]}, "run_times": {"this_property": ["HSE06 single point with band energies (18 atoms, 3×3×3 k-mesh, bands at 6 k-points, spin-polarised): 83 s on 16 vCPUs (Intel Xeon)."]}}